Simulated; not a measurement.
{"property": "hyperfine couplings of a paramagnetic defect, as ESR and ENDOR would see them", "host": "silicon", "formula": "Si", "defect": "Sb on a site of Si next to an interstitial Si", "symbol": "Sb_Si–Si_i", "charge": 0, "spin_S": "1/2", "method": "Every coupling is calculated by DFT, and not measured, in the plane-wave PAW program VASP 6.6.1 (a patched build), with the tensors as in Szász, Hornos, Marsman and Gali (Phys. Rev. B 88, 075202). Each is under its method's name: the screened hybrid HSE06; DD-PBE0, an unscreened hybrid with a share of 1/ε∞ = 0.089 of exact exchange (with ε∞ from HSE06 in our DFT code); the meta-GGA r²SCAN; or the GGA PBEsol. With less exact exchange a trapped carrier tends to spread further. The cell has 216 sites, on r²SCAN's lattice from our DFT code, with the Γ point alone, a cutoff of 400 eV and the PAW files Sb_d_GW and Si_GW. The starting structure and the spin came from an earlier search over sites, shapes and spins, in r²SCAN and HSE06 in our DFT code. HSE06 relaxed it at that spin, aiming at forces under 0.05 eV/Å. Each method was then made self-consistent at that one structure and spin, from HSE06's orbitals. To show the one k-point's error, which is probably smaller in the hybrids, PBEsol was also run on a 2×2×2 Monkhorst–Pack mesh. It leaves out the frozen core's polarisation at Sb and Si. The calculation is scalar-relativistic, with no spin–orbit coupling, and so has no g shift and no orbital term. It has no vibrations either. Nuclear spins, moments and abundances are from EasySpin's table, after Stone (IAEA INDC(NDS)-0658 and 0650).", "lab_check": "For nuclei other than transition-metal guests' own, the method passed its check against 73 measured couplings of 45 centres: HSE06's median error in a coupling's size was 7%, with 65 within 30%. DD-PBE0's was 7%, r²SCAN's 10% and PBEsol's 19%. HSE06's median error in 16 measured quadrupole couplings' sizes was 8%, and 58 of 71 centres had the point group of their source's model. Signs weren't checked, and many of the measured values were read from abstracts or from others' tables. Another 8 measured centres have no finished calculation.", "known_error": "In tests in HSE06 on a few centres, the largest coupling of the atom with the most spin changed by up to 7% in a cell twice as large (5 centres, in SiC, AlN, Si₃N₄ and HfO₂), by up to 3% with a higher cutoff and finer grids (9 centres), and by under 1% when relaxed further (10). In the first two of those tests, weaker couplings changed by up to 11% and 6%. All of those were at the Γ point. For five more centres in smaller cells of InGaZnO₄, In₂O₃ and ZnO, three of them at a mean-value point, the higher cutoff and finer grids changed none by over 4%. In narrower gaps the spin reaches further, and the errors are larger: for Se⁺ in Si, in PBEsol, 512 sites on a mesh changed the nearest Si's coupling by about 20%, and a weaker one by over a factor of two. Each PAW file was tested on a few small radicals or free ions, against all-electron X2C in PySCF in the same functional, with the coupling's operator by our own code. Each isotope below has VASP's error in a for the worst test with s-like spin, and for the worst with pure p or d spin, whose a comes from polarisation alone, where there was such a test. Those errors are percentages of the all-electron HSE06 value, and a positive one lies on the side away from zero. With p or d spin, much of r²SCAN's and PBEsol's difference from HSE06 in a is this error in the core's treatment, so b and the atoms' spins compare the functionals more fairly. The field gradients weren't tested in that way. Quadrupole couplings of B, Zn, Ga, Ge and In may be somewhat off. Searching 61 defects again, with three times the random moves, found a lower state at 7 of their 183 stable charges (4%).", "definitions": "Couplings are for H = S·A·I, with the state's whole spin S, and include the sign of the isotope's magnetic moment. The isotropic part a is the contact term. The axial part b is half of the dipolar principal value of largest size, so an axial tensor has a + 2b along its axis and a − b across it. At g = 2, 28.0 MHz splits a line by 1 mT. Vzz is the electric field gradient's principal value of largest size, and η is |Vxx − Vyy|/|Vzz|. In the methods other than HSE06, b and Vzz are from the principal values whose axes lie nearest to HSE06's. An atom's spin is the net spin, in electrons, of all the space that is nearer to it than to any other atom, so a vacancy's is shared among its neighbours. The parts by angular momentum are those within its PAW sphere, which misses much of a diffuse orbital and can take in some of a neighbour's. Places are in Å from the defect's middle. They and the axes are in the Cartesian frame of the primitive cell below. A small v is a vacancy.", "structure_in_HSE06": {"in_words": "One Si lies between the sites, with 3 Si at 2.30 to 2.34 Å and 1 Sb at 2.45 Å. One Sb lies between the sites, with 5 Si at 2.45 to 3.05 Å. One Si lies between the sites, with 4 Si at 2.29 to 2.44 Å. A 4-fold site of Si is empty, 1.18 Å from the Si, 1.47 Å from the Sb and 3.62 Å from the Si. A 4-fold site of Si is empty, 2.58 Å from the Si, 1.77 Å from the Sb and 1.32 Å from the Si. The two empty sites are 2.36 Å apart. Of the host's other atoms, these have drawn apart: Si–Si from 2.36 to 3.43 Å. A host's atom between the sites, with an empty site beside it, has sometimes just swung aside, with its bonds whole.", "atoms_as_element_x_y_z_spin": ["Si 0.32 1.64 0.34 0.01", "Sb 0.75 -0.74 0.73 0.42", "Si -1.41 -0.97 -1.41 0.06", "Si -1.31 1.31 -1.30 0.00", "Si -0.63 2.32 2.31 0.02", "Si 2.30 2.32 -0.63 0.02", "Si -1.99 -2.02 0.71 0.02", "Si 0.71 -2.03 -1.99 0.02", "Si -3.13 -0.95 -3.13 0.00", "Si 2.48 -0.86 2.49 0.01", "Si -1.98 3.65 0.94 0.01", "Si 0.94 3.65 -1.98 0.01", "Si 3.63 -2.10 0.87 0.02", "Si 0.86 -2.10 3.64 0.02", "Si 2.14 -3.33 -0.55 0.03", "Si -0.55 -3.33 2.14 0.03"]}, "spin_on_all_atoms_by_element": {"HSE06": {"Sb": 0.42, "Si": 0.58}, "DD-PBE0": {"Sb": 0.37, "Si": 0.63}, "r²SCAN": {"Sb": 0.4, "Si": 0.6}, "PBEsol": {"Sb": 0.32, "Si": 0.68}, "PBEsol on the mesh": {"Sb": 0.33, "Si": 0.67}}, "isotopes": {"¹²¹Sb": {"I": "5/2", "γ/2π_MHz/T": 10.255, "Q_barn": -0.543, "natural_abundance_percent": 57.21, "tests_on_radicals": {"with s-like spin": {"all_electron_a_in_HSE06_MHz": 2781, "VASP's_error_percent": {"HSE06": 3, "r²SCAN": -2, "PBEsol": 7}}, "with pure p spin": {"all_electron_a_in_HSE06_MHz": -213, "VASP's_error_percent": {"HSE06": 0, "r²SCAN": 128, "PBEsol": -37}}, "VASP's_error_in_b_in_HSE06_percent": 0}}, "²⁹Si": {"I": "1/2", "γ/2π_MHz/T": -8.465, "natural_abundance_percent": 4.6832, "tests_on_radicals": {"with s-like spin": {"all_electron_a_in_HSE06_MHz": -416, "VASP's_error_percent": {"HSE06": 1, "r²SCAN": -5, "PBEsol": 2}}, "with pure p spin": {"all_electron_a_in_HSE06_MHz": -145, "VASP's_error_percent": {"HSE06": 3, "r²SCAN": -15, "PBEsol": 8}}, "VASP's_error_in_b_in_HSE06_percent": -1}}}, "about_the_shells": "No symmetry was imposed on the runs. The approximate point group has those of the crystal's operations that keep the nearby atoms within 0.07 Å (0.2 Å in a flexible network, if its bonds match), and the main spins and their couplings within 15%, in HSE06 or on a mesh if one was run. Spins and tensors are averaged over it, since the supercell and its k-point often have less symmetry than the defect. Where they split like nuclei by more than that, the group found is too low. A shell is the nuclei of one element that lie about as far from the defect's middle and whose principal values match within about 5% of the largest, by symmetry or by chance. Its values are their mean, and its place, neighbours and axis are those of one of them. Only the defect's own atoms, those with the most spin and the most strongly coupled are given, and none that lies nearly as close to the defect's image in the next cell. The values are for one frozen structure, whose spin can be gathered on fewer atoms than ESR finds. A real centre that hops or tunnels between like distortions shows their average, and one on another of the host's sites may differ.", "approximate_point_group": "Cs", "shells": [{"nucleus": "¹²¹Sb", "count": 1, "role": "the defect's own and the one with the most spin in HSE06", "place_Å": "0.75 -0.74 0.73", "neighbours": "2 Si at 2.45 to 2.47 Å", "spin_on_each_atom": {"HSE06": 0.419, "DD-PBE0": 0.372, "r²SCAN": 0.402, "PBEsol": 0.319, "PBEsol on the mesh": 0.329}, "spin_in_its_sphere_in_HSE06": {"s": 0.004, "p": 0.243, "f": -0.001}, "isotropic_a_MHz": {"HSE06": -86.4, "DD-PBE0": -78.9, "PBEsol": -27.7, "PBEsol on the mesh": -20.1}, "axial_b_MHz": {"HSE06": 321, "DD-PBE0": 289, "r²SCAN": 308, "PBEsol": 251, "PBEsol on the mesh": 259}, "principal_values_in_HSE06_MHz": [555, -411, -403], "axis_of_b_in_HSE06": "0.71 0.00 -0.71", "quadrupole_coupling_eQVzz/h_MHz": {"HSE06": -326, "DD-PBE0": -316, "r²SCAN": -290, "PBEsol": -315, "PBEsol on the mesh": -288}, "η_in_HSE06": 0.67}, {"nucleus": "²⁹Si", "count": 1, "role": "the defect's own", "place_Å": "-1.41 -0.97 -1.41", "from_the_nearest_atom_with_the_most_spin_Å": 3.05, "neighbours": "4 Si at 2.29 to 2.44 Å", "spin_on_each_atom": {"HSE06": 0.059, "DD-PBE0": 0.056, "r²SCAN": 0.062, "PBEsol": 0.051, "PBEsol on the mesh": 0.058}, "spin_in_its_sphere_in_HSE06": {"s": 0.001, "p": 0.025}, "isotropic_a_MHz": {"HSE06": -7.75, "DD-PBE0": -6.34, "r²SCAN": -16.5, "PBEsol": -6.42, "PBEsol on the mesh": -6.85}, "axial_b_MHz": {"HSE06": -7.99, "DD-PBE0": -7.66, "r²SCAN": -8.44, "PBEsol": -6.72, "PBEsol on the mesh": -7.78}, "principal_values_in_HSE06_MHz": [-23.7, 0.5, -0.01], "axis_of_b_in_HSE06": "0.71 0.00 -0.71"}, {"nucleus": "²⁹Si", "count": 1, "role": "the defect's own", "place_Å": "0.32 1.64 0.34", "from_the_nearest_atom_with_the_most_spin_Å": 2.45, "neighbours": "3 Si at 2.30 to 2.34 Å and 1 Sb at 2.45 Å", "spin_on_each_atom": {"HSE06": 0.008, "DD-PBE0": 0.009, "r²SCAN": 0.005, "PBEsol": 0.011, "PBEsol on the mesh": 0.013}, "spin_in_its_sphere_in_HSE06": {"s": -0.001, "p": -0.003, "d": 0.003}, "isotropic_a_MHz": {"HSE06": 8.45, "DD-PBE0": 6.25, "r²SCAN": 4.28, "PBEsol": 4.23, "PBEsol on the mesh": 3.81}, "axial_b_MHz": {"HSE06": -1.07, "DD-PBE0": -0.99, "r²SCAN": -1.07, "PBEsol": -0.95, "PBEsol on the mesh": -1.3}, "principal_values_in_HSE06_MHz": [10.6, 8.46, 6.3]}, {"nucleus": "²⁹Si", "count": 2, "place_Å": "2.14 -3.33 -0.55", "from_the_nearest_atom_with_the_most_spin_Å": 3.21, "neighbours": "4 Si at 2.35 to 2.41 Å", "spin_on_each_atom": {"HSE06": 0.026, "DD-PBE0": 0.027, "r²SCAN": 0.027, "PBEsol": 0.027, "PBEsol on the mesh": 0.027}, "spin_in_its_sphere_in_HSE06": {"s": 0.008, "p": 0.005, "d": 0.001}, "isotropic_a_MHz": {"HSE06": -73.3, "DD-PBE0": -74.9, "r²SCAN": -78.4, "PBEsol": -75.8, "PBEsol on the mesh": -76.8}, "axial_b_MHz": {"HSE06": -1.81, "DD-PBE0": -1.77, "r²SCAN": -1.81, "PBEsol": -1.74, "PBEsol on the mesh": -1.69}, "principal_values_in_HSE06_MHz": [-76.9, -71.8, -71.1], "axis_of_b_in_HSE06": "-0.37 0.83 -0.41"}, {"nucleus": "²⁹Si", "count": 2, "place_Å": "-0.51 -3.50 -3.35", "from_the_nearest_atom_with_the_most_spin_Å": 5.08, "neighbours": "4 Si at 2.32 to 2.37 Å", "spin_on_each_atom": {"HSE06": 0.029, "DD-PBE0": 0.028, "r²SCAN": 0.031, "PBEsol": 0.026, "PBEsol on the mesh": 0.028}, "spin_in_its_sphere_in_HSE06": {"s": 0.005, "p": 0.011}, "isotropic_a_MHz": {"HSE06": -43.1, "DD-PBE0": -41.9, "r²SCAN": -45.5, "PBEsol": -40.7, "PBEsol on the mesh": -38.6}, "axial_b_MHz": {"HSE06": -3.43, "DD-PBE0": -3.2, "r²SCAN": -3.46, "PBEsol": -2.81, "PBEsol on the mesh": -3.16}, "principal_values_in_HSE06_MHz": [-50.0, -39.8, -39.6], "axis_of_b_in_HSE06": "0.58 0.58 0.56"}, {"nucleus": "²⁹Si", "count": 2, "place_Å": "2.30 2.32 -0.63", "from_the_nearest_atom_with_the_most_spin_Å": 3.69, "neighbours": "4 Si at 2.30 to 2.36 Å", "spin_on_each_atom": {"HSE06": 0.02, "DD-PBE0": 0.02, "r²SCAN": 0.02, "PBEsol": 0.02, "PBEsol on the mesh": 0.022}, "spin_in_its_sphere_in_HSE06": {"s": 0.004, "p": 0.006, "d": 0.001}, "isotropic_a_MHz": {"HSE06": -34.6, "DD-PBE0": -34.3, "r²SCAN": -36.1, "PBEsol": -34.5, "PBEsol on the mesh": -31.8}, "axial_b_MHz": {"HSE06": -2.03, "DD-PBE0": -1.94, "r²SCAN": -1.99, "PBEsol": -1.82, "PBEsol on the mesh": -2.36}, "principal_values_in_HSE06_MHz": [-38.6, -32.9, -32.2], "axis_of_b_in_HSE06": "0.52 0.75 -0.41"}, {"nucleus": "²⁹Si", "count": 2, "place_Å": "0.86 -2.10 3.64", "from_the_nearest_atom_with_the_most_spin_Å": 3.21, "neighbours": "4 Si at 2.33 to 2.40 Å", "spin_on_each_atom": {"HSE06": 0.02, "DD-PBE0": 0.02, "r²SCAN": 0.018, "PBEsol": 0.02, "PBEsol on the mesh": 0.021}, "spin_in_its_sphere_in_HSE06": {"s": 0.003, "p": 0.001, "d": 0.003}, "isotropic_a_MHz": {"HSE06": -23.5, "DD-PBE0": -21.5, "r²SCAN": -24.2, "PBEsol": -19.5, "PBEsol on the mesh": -18.5}, "axial_b_MHz": {"HSE06": -1.12, "DD-PBE0": -1.05, "r²SCAN": -1.15, "PBEsol": -0.95, "PBEsol on the mesh": -1.0}, "principal_values_in_HSE06_MHz": [-25.7, -23.0, -21.7], "axis_of_b_in_HSE06": "0.76 0.37 -0.53"}, {"nucleus": "²⁹Si", "count": 2, "place_Å": "2.21 -3.44 4.99", "from_the_nearest_atom_with_the_most_spin_Å": 5.25, "neighbours": "4 Si at 2.33 to 2.36 Å", "spin_on_each_atom": {"HSE06": 0.015, "DD-PBE0": 0.014, "r²SCAN": 0.015, "PBEsol": 0.013, "PBEsol on the mesh": 0.014}, "spin_in_its_sphere_in_HSE06": {"s": 0.002, "p": 0.005}, "isotropic_a_MHz": {"HSE06": -20.3, "DD-PBE0": -20.3, "r²SCAN": -21.5, "PBEsol": -20.8, "PBEsol on the mesh": -17.1}, "axial_b_MHz": {"HSE06": -1.56, "DD-PBE0": -1.44, "r²SCAN": -1.59, "PBEsol": -1.24, "PBEsol on the mesh": -1.49}, "principal_values_in_HSE06_MHz": [-23.4, -18.9, -18.6], "axis_of_b_in_HSE06": "0.61 -0.53 0.59"}], "agreement_between_methods": {"about": "Each is against HSE06. The overlap is 1 − Σ|s − s′|/Σ(|s| + |s′|) over all atoms, and is 1 where their spins are the same. The counts and the mean are over the shells above that have a principal value of 5 MHz or more in HSE06, and the mean is of the changes' sizes, in the principal value whose axis lies nearest to that of HSE06's largest.", "DD-PBE0": {"overlap_of_the_atoms'_spins": 0.95, "shells_with_the_same_sign_of_a": "8 of 8", "same_strongest_shell": true, "mean_change_in_the_largest_principal_value_percent": 7}, "r²SCAN": {"overlap_of_the_atoms'_spins": 0.96, "shells_with_the_same_sign_of_a": "8 of 8", "same_strongest_shell": true, "mean_change_in_the_largest_principal_value_percent": 15}, "PBEsol": {"overlap_of_the_atoms'_spins": 0.88, "shells_with_the_same_sign_of_a": "8 of 8", "same_strongest_shell": true, "mean_change_in_the_largest_principal_value_percent": 13}}, "host_crystal": {"space_group": "Fd-3m", "primitive_cell_Å": ["0.0000 2.7221 -2.7221", "-2.7221 -2.7221 0.0000", "0.0000 2.7221 2.7221"], "supercell_matrix": [[-3, -6, -3], [-3, 0, 3], [-3, 0, -3]], "nearest_image_Å": 16.3}, "run_times": ["a rough start in PBEsol or PBEsol+U, an HSE06 relaxation, and the couplings in HSE06 and then in the three other methods, and in PBEsol on a mesh, in VASP (217 atoms): 9,501 s on 32 vCPUs (AMD EPYC)."]}